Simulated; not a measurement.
{"what": "The passage of one Mg atom through monolayer h-BN with a Stone–Wales defect.", "series": ["Metals through monolayer h-BN with a Stone–Wales defect (the metal changes)", "Mg through openings in monolayer h-BN (the opening changes)", "Mg through sheets with a Stone–Wales defect (the sheet changes)"], "method": "Plane-wave PAW DFT in our DFT code, with a smooth cutoff about 510 eV, Gaussian smearing of 0.01 eV, a dipole correction and a search for lower electronic states at each minimum and top. Structures, and every value that names no other method, are from r²SCAN+rVV10 on Γ alone, at its own lattice constant. The values of HSE06+rVV10, rev-vdW-DF2, RPBE are single points at those structures, and not their own minima or saddles. HSE06's rVV10 has our DFT code's own fitted damping. RPBE has no dispersion. The periodic cell is neutral, with one guest, and the sheet free-standing, with no substrate, metal film or field. Energies are static, with no zero-point or thermal terms, and with collinear spin and no spin–orbit coupling.", "search": "The learned potential PET-MAD-S 1.6 proposed the structures: it dropped the atom on up to ten spots of each face (or of one, where they're alike) and put it at 16 random places in the sheet, all within 2.5 Å of the defect's middle, and relaxed 12 ways through, of which 1 had its minima relaxed in DFT. The minima and tops given here were then relaxed in r²SCAN+rVV10, with every atom free and the cell fixed, the tops by a climbing elastic band. The atom was also dropped into the widest channel in r²SCAN+rVV10 itself. The path is the lowest over all those hops, which may be joined through copies by symmetry. Hops that looked far lower than the highest weren't climbed. No path was tried on which the atom stays behind in place of one of the sheet's, so a lower route may exist.", "lab_check": "The barriers are unchecked, as we found no measured one for a metal's passage through a known opening. Against related measurements, mostly on supported sheets or bulk crystals, r²SCAN+rVV10 missed two of our marks. Taking a top under the free atom's energy plus 0.3 eV as passable, it gave 4 of 5 reported outcomes (3 of them inferred with DFT's help), but not the only one that was blocked, Au at bilayer silica. For K on graphene it gave a binding 46% (0.46 eV) stronger, and a height just over 7% lower, than those on graphite, against marks of 25% and 7%. It met our marks on 6 bond lengths in graphene's holes (1.2% off on average; 4 are EXAFS fits of N-doped carbon powders) and on adatoms' sites and magnetism (5 of 6 right, but not Co's site).", "known_errors": "The search can miss a lower path or minimum. A second one, with other random starts and twice the effort, moved 5 of 58 random cases' barriers by over 0.1 eV: one down by 0.4 eV (53%), and four up by 8 to 14%. Another learned potential led DFT to a barrier over 0.1 eV lower in 2 of 27 (by 4 to 5%), and to such a deeper minimum in 1 of 28 (by 7% of its binding). Cells about twice as large moved 10 barriers by 0.05 eV on average (1.5% of their mean, but 45% of the smallest), and their binding energies by up to 7%, though the cases that depend most on the k-mesh weren't among them. In 4 cases VASP, on the same structures, differed by up to 0.02 eV in the barrier (at most 8%) and up to 0.13 eV in the binding energy (29% of that one).", "definitions": "A minimum counts if the guest has pulled none of the sheet's atoms from its place and lies within 3.3 Å of the defect's axis, or else only where no other was found. A landing is the lowest such one that an atom dropped from that side relaxed into, which can lie within the sheet, or at which the proposed paths stopped at over 0.5 Å from the middle on that side, if the way from there has the same top. A barrier is the path's top over that landing, so it leaves out the energy to get away again afterwards. The binding energy is the free atom's and the empty sheet's, less that of the deepest minimum that counts, which needn't lie on the path. A height is over the sheet's middle plane, as that lies about the atom. The solid metal is hcp Mg.", "empty_sheet": {"cell": "B36N36", "unstrained_lattice_constant_A": 2.499, "faces_are_alike": false, "widest_straight_channel_radius_to_the_nuclei_A": 1.52, "buckling_A": 1.64, "cell_moment_muB": {"r²SCAN+rVV10": 0.0, "HSE06+rVV10": 0.0, "rev-vdW-DF2": 0.0, "RPBE": 0.0}, "highest_filled_and_lowest_empty_level_from_the_upper_vacuum_eV": {"r²SCAN+rVV10": [-5.66, -1.74], "HSE06+rVV10": [-6.22, -1.52]}, "about": "This is the lowest form that was found from starts near the plain cut. One whose atoms have hopped to other sites could be lower.", "largest_move_as_the_opening_relaxed_A": 0.89}, "free_atom_moment_muB": {"r²SCAN+rVV10": 0.0, "HSE06+rVV10": 0.0, "rev-vdW-DF2": 0.0, "RPBE": 0.0}, "outcome": "In the atom's deepest minimum the rotated bond has turned back, so the defect is gone, which gains the sheet alone 7.2 eV in r²SCAN+rVV10. The lowest path that was found goes by way of that healed sheet, so its top is no barrier for passing through the defect, and neither that nor a binding energy is given.", "landing_from_above": {"height_A": 3.48, "nearest_neighbours_A": {"B": [3.67, 3.7, 3.86]}, "guest_hirshfeld_moment_muB": 0.0, "guest_bader_charge_e": 0.08, "largest_move_of_a_sheet_atom_A": 0.07, "cell_moment_muB": {"r²SCAN+rVV10": 0.0, "HSE06+rVV10": 0.0, "rev-vdW-DF2": 0.0, "RPBE": 0.0}, "highest_filled_and_lowest_empty_level_from_the_upper_vacuum_eV": {"r²SCAN+rVV10": [-4.76, -1.92], "HSE06+rVV10": [-4.99, -1.7]}}, "landing_from_below": {"height_A": -3.14, "nearest_neighbours_A": {"B": [2.98, 3.07]}, "guest_hirshfeld_moment_muB": 0.0, "guest_bader_charge_e": 0.2, "largest_move_of_a_sheet_atom_A": 0.06, "cell_moment_muB": {"r²SCAN+rVV10": 0.0, "HSE06+rVV10": 0.0, "rev-vdW-DF2": 0.0, "RPBE": 0.0}, "highest_filled_and_lowest_empty_level_from_the_upper_vacuum_eV": {"r²SCAN+rVV10": [-4.49, -2.14], "HSE06+rVV10": [-4.74, -1.95]}}, "deepest_minimum": {"height_A": 3.6, "nearest_neighbours_A": {"B": [3.74, 3.96], "N": [3.79]}, "guest_hirshfeld_moment_muB": 0.0, "guest_bader_charge_e": 0.06, "sheet_bonds_opened": ["B–B from 1.69 to 2.50 Å", "N–N from 1.45 to 2.50 Å"], "sheet_bonds_made": ["B–N from 2.47 to 1.44 Å", "B–N from 2.64 to 1.44 Å"], "largest_move_of_a_sheet_atom_A": 1.05, "cell_moment_muB": {"r²SCAN+rVV10": 0.0, "HSE06+rVV10": 0.0, "rev-vdW-DF2": 0.0, "RPBE": 0.0}, "highest_filled_and_lowest_empty_level_from_the_upper_vacuum_eV": {"r²SCAN+rVV10": [-4.76, -1.33], "HSE06+rVV10": [-4.98, -1.27]}}, "top_of_the_path": {"height_A": -3.63, "nearest_neighbours_A": {"N": [3.65], "B": [3.84, 3.85]}, "guest_hirshfeld_moment_muB": 0.0, "guest_bader_charge_e": 0.06, "sheet_bonds_opened": ["N–N from 1.45 to 2.14 Å"], "largest_move_of_a_sheet_atom_A": 0.62, "cell_moment_muB": {"r²SCAN+rVV10": 0.0, "HSE06+rVV10": 0.0, "rev-vdW-DF2": 0.0, "RPBE": 0.0}, "highest_filled_and_lowest_empty_level_from_the_upper_vacuum_eV": {"r²SCAN+rVV10": [-4.89, -3.18], "HSE06+rVV10": [-5.12, -2.94]}, "energy_of_bending_the_sheet_alone_eV": 1.46}, "path": {"about": "From above to below, in r²SCAN+rVV10. Energies count from the landing from above, and the images' include the smearing's entropy.", "steps": [{"minimum_eV": 0.0, "height_A": 3.48, "nearest_neighbours_A": {"B": [3.67, 3.7, 3.86]}}, {"hop": "climbed", "top_eV": 0.88, "images_height_A": [3.48, 3.56, 2.55, 1.97, 1.6, 1.82, 3.03, 3.58, 3.6], "images_eV": [0.0, 0.02, 0.88, -1.06, -1.51, -2.92, -6.95, -7.12, -7.12], "images_cell_moment_muB": [0.0, 0.0, 0.0, 0.0, 0.0, 0.0, 0.0, 0.0, 0.0]}, {"minimum_eV": -7.12, "height_A": 3.6, "nearest_neighbours_A": {"B": [3.74, 3.96], "N": [3.79]}}, {"hop": "climbed", "top_eV": -1.14, "images_height_A": [3.6, 3.61, 3.54, 2.33, 1.62, 1.59, 1.4, 1.2, 1.05], "images_eV": [-7.12, -7.12, -7.11, -6.02, -1.47, -1.51, -1.14, -1.29, -1.39], "images_cell_moment_muB": [0, 0, 0, 0, 0, 0, 0, 0, 0]}, {"minimum_eV": -1.39, "height_A": 1.05, "nearest_neighbours_A": {"N": [1.87, 1.93, 2.12], "B": [2.35]}}, {"hop": "climbed", "top_eV": -0.48, "images_height_A": [1.05, 0.4, -0.74, -1.5, -2.01, -2.78, -3.62, -3.66, -3.61], "images_eV": [-1.39, -1.1, -0.92, -0.48, -2.09, -6.79, -7.12, -7.12, -7.12], "images_cell_moment_muB": [0, 0, 0, 0, 0, 0, 0, 0, 0]}, {"minimum_eV": -7.12, "height_A": -3.61, "nearest_neighbours_A": {"N": [3.79], "B": [3.84, 3.86, 4.03]}}, {"hop": "climbed", "top_eV": 1.51, "images_height_A": [-3.61, -3.68, -3.75, -3.61, -3.64, -3.63, -3.71, -3.62, -3.6], "images_eV": [-7.12, -7.12, -7.12, -7.12, -7.0, 1.51, 0.06, 0.05, 0.05], "images_cell_moment_muB": [0, 0, 0, 0, 0, 0, 0, 0, 0]}, {"minimum_eV": 0.05, "height_A": -3.6, "nearest_neighbours_A": {"B": [3.85, 3.88, 3.95], "N": [3.85, 3.86]}}, {"hop": "climbed", "top_eV": 0.05, "images_height_A": [-3.6, -3.61, -3.65, -3.65, -3.65, -3.64, -3.64, -3.54, -3.49], "images_eV": [0.05, 0.05, 0.05, 0.05, 0.05, 0.04, 0.02, 0.01, -0.01], "images_cell_moment_muB": [0, 0, 0, 0, 0, 0, 0, 0, 0]}, {"minimum_eV": -0.01, "height_A": -3.49, "nearest_neighbours_A": {"B": [3.68, 3.8], "N": [3.72, 3.73]}}, {"hop": "climbed", "top_eV": -0.0, "images_height_A": [-3.49, -3.52, -3.45, -3.44, -3.44, -3.45, -3.47, -3.22, -3.14], "images_eV": [-0.01, -0.01, 0.0, 0.0, 0.0, 0.0, 0.0, -0.03, -0.04], "images_cell_moment_muB": [0, 0, 0, 0, 0, 0, 0, 0, 0]}, {"minimum_eV": -0.04, "height_A": -3.14, "nearest_neighbours_A": {"B": [2.98, 3.07]}}], "crosses_this_far_from_the_axis_A": 0.8}, "structures": {"about": "Cartesian positions in Å, from r²SCAN+rVV10, of the guest and of 24 of the sheet's atoms about its way.", "cell": [[14.996, 0.0, 0.0], [-7.498, 12.987, 0.0], [0.0, 0.0, 14.0]], "empty": ["B -0.38 -0.44 -0.41", "N 0.29 0.62 0.12", "B -1.72 2.45 0.18", "N -0.36 1.90 0.38", "N -1.79 3.93 0.28", "B 0.43 -1.92 -0.59", "N -6.88 -0.36 -0.10", "B -5.66 -3.97 -0.13", "B -6.92 -1.80 -0.14", "N -5.67 -2.53 -0.25", "B -5.59 0.32 -0.15", "N -4.33 -0.40 -0.32", "B -6.81 2.49 0.04", "N -5.55 1.76 -0.05", "B -3.17 -4.06 -0.45", "B -4.41 -1.85 -0.41", "N -3.21 -2.63 -0.62", "B -3.01 0.27 -0.32", "N -1.82 -0.55 -0.58", "B -4.26 2.45 -0.03", "N -2.97 1.72 -0.06", "N -4.29 3.91 0.02", "B -1.95 -1.98 -0.74", "N -0.71 -2.74 -0.86"], "landing_from_above": ["Mg -0.67 -2.03 2.88", "B -0.38 -0.45 -0.45", "N 0.29 0.63 0.05", "B -1.72 2.45 0.14", "N -0.35 1.90 0.32", "N -1.79 3.93 0.26", "B 0.43 -1.92 -0.63", "N -6.88 -0.36 -0.11", "B -5.66 -3.97 -0.09", "B -6.92 -1.80 -0.13", "N -5.67 -2.53 -0.23", "B -5.59 0.33 -0.16", "N -4.33 -0.40 -0.34", "B -6.81 2.49 0.04", "N -5.55 1.76 -0.06", "B -3.17 -4.06 -0.41", "B -4.41 -1.85 -0.40", "N -3.21 -2.64 -0.61", "B -3.01 0.27 -0.35", "N -1.83 -0.55 -0.62", "B -4.26 2.46 -0.05", "N -2.97 1.72 -0.10", "N -4.29 3.91 0.01", "B -1.96 -1.98 -0.76", "N -0.72 -2.74 -0.88"], "landing_from_below": ["Mg 0.77 -0.25 -3.19", "B -0.37 -0.43 -0.44", "N 0.28 0.61 0.18", "B -1.72 2.44 0.19", "N -0.36 1.88 0.42", "N -1.79 3.92 0.29", "B 0.44 -1.91 -0.63", "N -6.88 -0.36 -0.10", "B -5.66 -3.97 -0.13", "B -6.92 -1.80 -0.14", "N -5.67 -2.53 -0.25", "B -5.59 0.32 -0.16", "N -4.33 -0.40 -0.33", "B -6.81 2.49 0.04", "N -5.55 1.76 -0.05", "B -3.17 -4.05 -0.44", "B -4.41 -1.85 -0.41", "N -3.21 -2.63 -0.62", "B -3.01 0.27 -0.33", "N -1.83 -0.54 -0.61", "B -4.26 2.45 -0.03", "N -2.97 1.71 -0.06", "N -4.29 3.91 0.03", "B -1.95 -1.97 -0.75", "N -0.71 -2.73 -0.86"], "deepest_minimum": ["Mg -0.27 2.87 3.57", "B -0.62 0.36 -0.03", "N 0.62 -0.36 -0.03", "B -1.88 2.53 -0.04", "N -0.62 1.80 -0.06", "N -1.87 3.97 -0.03", "B 0.62 -1.80 -0.01", "N -6.87 -0.36 0.00", "B -5.62 -3.97 0.01", "B -6.87 -1.80 0.00", "N -5.62 -2.53 0.01", "B -5.62 0.36 0.01", "N -4.37 -0.36 0.00", "B -6.87 2.53 0.02", "N -5.62 1.80 0.01", "B -3.12 -3.97 0.03", "B -4.37 -1.80 0.01", "N -3.12 -2.53 0.02", "B -3.12 0.36 -0.01", "N -1.87 -0.36 -0.01", "B -4.37 2.53 0.00", "N -3.12 1.80 -0.02", "N -4.37 3.97 0.01", "B -1.87 -1.80 0.01", "N -0.62 -2.53 0.01"], "top_of_the_path": ["Mg -6.71 -0.46 -3.70", "B -0.46 -0.34 -0.41", "N 0.49 0.09 0.36", "B -1.78 2.50 0.36", "N -0.55 1.92 0.75", "N -1.85 3.98 0.28", "B 0.52 -1.90 -0.47", "N -6.87 -0.36 -0.05", "B -5.65 -3.97 -0.15", "B -6.90 -1.80 -0.10", "N -5.65 -2.52 -0.21", "B -5.59 0.35 -0.10", "N -4.34 -0.37 -0.25", "B -6.83 2.51 0.03", "N -5.57 1.79 -0.02", "B -3.16 -4.03 -0.35", "B -4.40 -1.82 -0.33", "N -3.18 -2.59 -0.48", "B -3.05 0.34 -0.24", "N -1.86 -0.48 -0.56", "B -4.30 2.49 0.03", "N -3.03 1.76 0.04", "N -4.33 3.94 0.06", "B -1.95 -1.92 -0.59", "N -0.69 -2.65 -0.59"]}, "run_times": ["relaxation with r²SCAN+rVV10 in our DFT code (2 atoms): 4 s on 8 vCPUs (AMD EPYC).", "starting structures, relaxed by the learned potential PET-MAD-S 1.6 (72 atoms): 128 s on 4 vCPUs (AMD EPYC).", "r²SCAN+rVV10 relaxations in our DFT code, with searches for lower electronic states, 17 runs (72 to 73 atoms): 30 to 324 s each on 16 vCPUs (AMD EPYC, Intel Xeon).", "a search for resting places and paths, by the learned potential PET-MAD-S 1.6 (73 atoms): 1,722 s on 8 vCPUs (Intel Xeon).", "r²SCAN+rVV10 climbing elastic band in our DFT code, with a search for lower electronic states at its top, 7 runs (73 atoms): 248 to 3,374 s each on 16 vCPUs (AMD EPYC, Intel Xeon).", "single points in our DFT code, with searches for lower electronic states, by r²SCAN+rVV10, rev-vdW-DF2, RPBE, 6 runs (1 to 73 atoms): 46 to 142 s each on 16 vCPUs (AMD EPYC, Intel Xeon).", "HSE06+rVV10 single point in our DFT code, started from r²SCAN+rVV10's, with searches for lower electronic states, 4 runs (73 atoms): 19 to 23 s each on one H100.", "single points in our DFT code, with searches for lower electronic states, by r²SCAN+rVV10 (72 atoms): 67 s on 16 vCPUs (Intel Xeon).", "HSE06+rVV10 single point in our DFT code, started from r²SCAN+rVV10's, with searches for lower electronic states, 2 runs (1 to 72 atoms): 15 to 19 s each on one H200.", "r²SCAN+rVV10 relaxation of the solid metal in our DFT code (2 atoms): 10 s on 8 vCPUs (AMD EPYC)."]}